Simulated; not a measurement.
{"film": "amorphous In–Ga–Zn oxide (In:Ga:Zn = 4:1:1)", "defect": "one added H", "method": "Plane-wave PAW DFT in VASP 6.6.1, with the potentials In_d, Ga_d_GW, Zn, O and H, at 450 eV, in a periodic amorphous cell of about 72 metal atoms, made self-consistent at the one k-point (¼, ¼, ¼). Each run begins with a rough one in PBEsol, which in a charged cell gives a BRMIX warning, as it starts from neutral atoms. Every run is a single point at a structure that r²SCAN relaxed in our DFT code, in a cell that a learned potential had quenched. A defect's structure is a minimum from a search about one site. It needn't be the lowest there, nor its charge the stable one. The cell has one defect for about 100 O, and a uniform background cancels any charge. Its O are matched to the perfect film's by the least movement, which also names any vacant site, and a distance from the defect is from the nearest of that site and its H. r²SCAN and LAK are meta-GGAs, and HSE06 is a screened hybrid. A shift is a core electron's binding energy, as XPS sees it, less its element's mean in the perfect cell. An initial-state shift has no hole, and is that of the depth of r²SCAN's 1s level, for the metals too. A shift with the hole comes from the cost in total energy of taking an electron from one atom's O 1s, In 3d, Ga 2p or Zn 2p shell and out of the cell, while the valence electrons relax, without spin, and the atoms and the other core electrons are held. That cost less the 1s level's depth is set against its mean over eight O, or two atoms of that metal, drawn at random from the perfect cell, and the difference is added to the initial-state shift. A defect's cell is aligned with the perfect one on the levels of the half of the atoms that lie furthest from the defect. The atoms described are any hydroxyl's O, the nearest metal to any H on metal and, where electrons are trapped, the nearby metal or pair of metals whose spheres gain most s electrons in r²SCAN. Beside an H, those must also match the metals that hold the electrons in our DFT code. If that leaves no O or no metal, the most changed one is added, which is that within 4 Å whose 1s level the defect moves most, up or down. In, Ga and Zn count as bonded to O within 2.65, 2.35 and 2.5 Å, and to H within 2.45, 2.2 and 2.25, and H to O within 1.3.", "film's_making": "The film is modelled by 7 cubic, periodic and stoichiometric cells of 174 atoms, with no surface and no hydrogen of their own. A learned potential cooled each from a melt, at 10 K/ps from 1,900 to 700 K, at no pressure. 1 more of this film's cells was dropped for beginning to crystallise. r²SCAN relaxed the cells to zero pressure, though a cube keeps a shear stress of about 1 GPa, and aged them: it put a vacancy (neutral, and +2) or a proton at each O, or a hydride beside each metal atom, relaxed, undid that and relaxed again, and kept any form that was over 0.04 eV lower with no O–O or metal–metal bond. A wider search can still find lower ones. A sputtered or ALD film isn't made so, and its structure may differ.", "known_errors": "An initial-state shift can have the wrong sign beside a defect: in our first 450 or so defects, r²SCAN's hole added 0.4 to 1.0 eV at a hydroxyl, and took 0.3 to 1.0 eV from a metal with trapped electrons, 0.2 ± 0.1 from a hydride's metal and 0.1 ± 0.2 from an O beside a vacancy. Beside a charged defect that was alone, with no free carriers, the shifts would be roughly 0.2 eV higher for each positive charge and lower for each negative one, which can be 100% of them, and that isn't added. The few drawn atoms leave the zero of the shifts with a hole unsure by about 0.04 eV, or 8% of a shift of 0.5 eV. In five defects' cells, a cutoff of 600 eV or four k-points moved r²SCAN's shifts by at most 0.01 eV, or 2% of their mean size. Between gases, such shifts were within about 5% of those of PySCF with all electrons, though each metal had only two or three gases. No larger cell was tried, and no second code has repeated a film.", "lab_check": "Against hydroxyls' measured O 1s shifts in eight crystalline hydroxides and oxyhydroxides, r²SCAN's were 14% (0.16 eV) off on average, mostly too small, which passes our bar of 25%. LAK's and HSE06's were 12% off. In amorphous InGaZnO₄, ZnGa₂O₄ and ZnAl₂O₄, seven separations of O 1s from a metal's line, less the same in that metal's own oxide, were 92% (0.23 eV) off in r²SCAN, which misses that bar, though the sources themselves scatter by 0.1 to 0.3 eV. The shifts of metal–metal bonds in GaSe and InSe had the right sign and were 33% too small, but are too few for a test. No shift at a vacancy or a hydride was checked.", "series": "XPS shifts: added H atoms in amorphous In–Ga–Zn oxide (In:Ga:Zn = 4:1:1)", "cell": {"name": "cell 3, site 166", "atoms_with_no_defect": "In48 Ga12 Zn12 O102", "side_Å": 13.18, "film's_density_g/cm³": 6.37}, "charge": "+1", "hydrogen_is": "a hydroxyl", "atoms_within_4_Å_of_the_defect_or_described_below,_by_their_numbers_in_this_cell,_xyz_in_Å": "H 174: 0.00 0.00 0.00; O 77: -0.57 0.42 0.72; O 118: 0.86 -0.85 -1.14; In 34: -0.34 2.65 0.22; Ga 54: -0.68 -1.76 -1.94; In 27: -0.77 -1.00 2.41; O 112: 1.28 -1.32 2.01; In 43: -2.75 0.25 0.07; In 6: 1.67 -2.33 0.16; O 141: -1.99 1.84 -1.09; O 171: -2.35 -1.45 -1.03; O 148: 2.67 1.17 0.53; In 32: 1.71 0.83 2.29; O 166: -0.27 -3.18 -0.67; O 136: 1.09 2.87 -1.21; In 45: 2.28 -0.09 -2.41; O 170: -0.85 -0.42 -3.26; O 172: 0.54 2.85 2.09; O 154: -2.90 -0.56 2.08; O 72: 0.12 0.56 3.73; Zn 69: -2.17 -3.24 0.20", "atoms": [{"line": "O 1s of atom 77", "is": "a hydroxyl's O", "neighbours_(and_how_many_O_each_metal_has)": "In at 2.22 Å (6 O), In at 2.28 Å (5 O), In at 2.30 Å (5 O); H at 1.007 Å", "from_the_defect_Å": 1.01, "in_the_perfect_film": "In at 2.08 Å (6 O), In at 2.12 Å (5 O), In at 2.13 Å (5 O)", "moved_from_there_Å": 0.33, "initial-state_shift_in_r²SCAN_eV": 1.35, "of_which_the_change_from_the_perfect_film_eV": 1.5, "shift_with_the_hole_eV": {"r²SCAN": 1.84, "LAK": 1.98, "HSE06": 1.87}}, {"line": "In 3d of atom 43", "is": "the most changed metal within 4 Å", "neighbours": "O at 2.03, 2.06, 2.11, 2.18 and 2.28 Å; nearest metal Ga at 3.30 Å", "from_the_defect_Å": 2.76, "in_the_perfect_film": "O at 2.06, 2.09, 2.12, 2.13 and 2.22 Å; nearest metal In at 3.19 Å", "moved_from_there_Å": 0.09, "initial-state_shift_in_r²SCAN_eV": 0.51, "of_which_the_change_from_the_perfect_film_eV": 0.4, "shift_with_the_hole_eV": {"r²SCAN": 0.48, "LAK": 0.51, "HSE06": 0.53}}], "other_atoms_within_4_Å": {"columns": "the atom (and its neighbours), its distance from the defect in Å, its initial-state shift in r²SCAN, and the change in that from the perfect film, in eV", "rows": ["O 118 (In2Ga) 1.66 0.50 0.43", "In 34 (5 O) 2.68 0.30 0.34", "Ga 54 (5 O) 2.70 0.00 0.12", "In 27 (6 O) 2.72 0.52 0.23", "O 112 (In3Zn) 2.72 0.20 0.08", "In 6 (6 O) 2.87 0.00 0.14", "O 141 (In4) 2.92 0.69 0.26", "O 171 (In2GaZn) 2.94 0.38 0.10", "O 148 (InZn2) 2.97 -0.28 0.05", "In 32 (5 O) 2.98 0.24 0.04", "O 166 (In2GaZn) 3.26 -0.36 0.08", "O 136 (InGaZn) 3.30 0.09 0.10", "In 45 (5 O) 3.32 0.04 0.14", "O 170 (In2Ga2) 3.40 -0.05 0.06", "O 172 (In3Zn) 3.57 0.15 0.13", "O 154 (In3Ga) 3.62 1.07 0.32", "O 72 (In4Zn) 3.77 0.12 0.10", "Zn 69 (5 O) 3.91 0.15 0.08"]}, "initial-state_shifts_in_r²SCAN_of_the_cell's_101_O_other_than_a_hydroxyl's": {"mean_change_from_the_perfect_film_of_the_11_within_4_Å_eV": 0.16, "greatest_eV": {"here": 1.07, "at_the_same_sites_in_the_perfect_film": 0.9}, "number_over_+0.8_eV": {"here": 3, "at_the_same_sites_in_the_perfect_film": 2}}, "rough_addition_to_the_shifts_beside_the_defect_if_it_were_alone,_with_no_background_or_free_carriers,_as_a_point_charge_in_the_film's_calculated_static_permittivity_eV": 0.18, "mean_seconds_for_one_hole_on_16_vCPUs,_with_the_last_two_starting_from_r²SCAN's_orbitals": {"the start in PBEsol": 247, "r²SCAN": 401, "LAK": 513, "HSE06": 2591}, "run_times": ["r²SCAN ground state, with core levels and field gradients, in VASP, 2 runs (174 to 175 atoms): 535 to 561 s each on 16 vCPUs (AMD EPYC, Intel Xeon).", "single points with a core hole in r²SCAN, then LAK, then HSE06, in VASP, 2 runs (175 atoms): 3,625 to 3,882 s each on 16 vCPUs (AMD EPYC, Intel Xeon).", "LAK ground state, with core levels and field gradients, in VASP (175 atoms): 736 s on 16 vCPUs (Intel Xeon).", "HSE06 ground state, with core levels and field gradients, in VASP (175 atoms): 3,800 s on 16 vCPUs (Intel Xeon)."]}